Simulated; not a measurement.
{"title": "On amorphous AlOF, one Al atom takes 2 NH₃", "sort": "ligand addition", "process": "A model of a step in thermal atomic layer etching. Materials and reagents are varied systematically, so this pair needn't be a known or workable etch.", "surface": "amorphous AlOF. The reacting atom is one of the top Al atoms, chosen for its bonds to F. As prepared it has 4 F and 2 O as neighbours, of which 1 F is terminal. But the starting surface here is a rebuilt form that a search found, 0.21 eV below the prepared one in r²SCAN+rVV10, in which the Al atom has 4 F and 2 O as neighbours. An O and an F have also traded sites about 5 Å from that atom, which gives 0.05 eV of that gain.", "notation": "Each energy is that of its equation's right side less the left, so it's negative where energy is released. What isn't in square brackets is a gas.", "series": [{"series": "On fluorides and fluorinated surfaces, a metal atom takes 2 NH₃", "what_changes": "the surface", "here": "amorphous AlOF"}, {"series": "On amorphous AlOF, one Al atom takes 2 of a neutral base", "what_changes": "the ligand", "here": "NH₃"}, {"series": "On amorphous AlOF, one Al atom takes one NH₃ after another", "what_changes": "their number", "here": 2}], "method": {"slab": "The slab is the lowest of 16 melts that were quenched within about 25 ps by the learned potential PET-MAD with D3(BJ). Both its sides were relaxed in r²SCAN+rVV10 before its lowest atoms were held. For this record DFT relaxed all but the 50 held atoms of the slab's 108 (Al₃₆O₃₆F₃₆), in a periodic cell of 11.80 by 11.80 Å at 90° (1.39 nm²) that is 30 Å high.", "dft": "Plane-wave PAW DFT in our DFT code, with a cutoff of 570 eV (around which the plane waves fade out), the Γ point alone, Gaussian smearing of 0.02 eV and a dipole correction. Each gas is one molecule in a box, at the same cutoff. Structures were converged on r²SCAN+rVV10's own forces, to 0.03 eV/Å unless a doubt says otherwise, by our optimiser, in which a learned potential only chooses the next point. Each energy is then a single point with a search for lower electronic states, magnetic ones included. The values in HSE06-D3(BJ), rev-vdW-DF2, RPBE and ωB97M-V are such single points on r²SCAN+rVV10's structures, and not those methods' own minima or saddles. RPBE has no dispersion term, so can put a state that dispersion binds, as it does a large adsorbed molecule, far too high.", "search": "Each changed surface was searched with the potential PET-MAD-S 1.6, learned from r²SCAN without spin, with D3(BJ) added, in 432 to 672 relaxations from random starts, short hot dynamics, ligands placed anew and hops of anions. Only forms in which every ligand is whole and bonded to the reacting atom, and no other metal atom has moved by over 1.6 Å, were counted. Those counts include a deeper search, from new starts and with more moves of anions, for the starting surface, the surface with 1 NH₃ on its Al atom, the surface with 2 NH₃ on its Al atom and the surface without its Al atom and 3 F. The prepared surface stays the start unless DFT puts another form over 0.1 eV lower. A further search began from a form of the state before that DFT had relaxed. The vacancy was also searched without the limit on moves. More starts were then made from these states' forms and their relatives' (with other ligands, or more or fewer, on this slab or a like one), and most were first relaxed and ranked with a second learned potential. Such a start led DFT to the given form of [the starting surface], [the surface with 1 NH₃ on its Al atom], [the surface with 2 NH₃ on its Al atom], [the surface without its Al atom and 3 F] and [the surface without its Al atom and 3 F, with its other metal atoms free to change sites]. This record's counts and times leave out that ranking, and the starts that weren't kept. Molecules' shapes and spins were searched with the learned potential OrbMol-v2. DFT relaxed the lowest one or few of each, and its own lowest is given. A lower form may exist."}, "known_errors": ["This sort of step hasn't been checked against measurements on surfaces.", "A search with twice the effort and another seed led DFT to a form of one of the changed surfaces over 0.1 eV lower in 11 of 46 repeated cases (by up to 1.33 eV). Those repeats were made without any deeper search. On halides, slabs with 1.5 to 2.1 times the atoms changed 12 cases' energies by 0.076 eV on average (2.1% of their mean size), and by at most 0.22. VASP, on the same structures and where it found the same total moments, changed 26 cases' energies by 0.035 eV on average (1.3% of their mean size), and by at most 0.18. A finer k-mesh changed 24 cases' energies by 0.007 eV on average (0.2% of their mean size), and by at most 0.08.", "With two or more ligands on the atom, one search alone can miss a far lower form. ", "Molecules and crystals passed our check of the changes between like cases, against measured or tabulated enthalpies, which include the vibrations that these energies lack. r²SCAN+rVV10's mean errors, with their shares of the enthalpies' mean size, were 0.17 eV (5%) for 19 sublimations of halides, 0.10 eV (9%) for 13 gaseous dimers and adducts, 0.31 eV (33%) for 9 gas reactions that each exchange two to four F for Cl (half of it from InF₃ alone) and 0.33 eV (35%) for 4 reactions that form gaseous acetylacetonates. In the first two groups its values mostly lie above the enthalpies. On r²SCAN+rVV10's structures the four shares were 4, 8, 50 and 52% in HSE06-D3(BJ); 11, 10, 39 and 46% in rev-vdW-DF2; 43, 42, 41 and 53% in RPBE; 4, 5, 35 and 24% in ωB97M-V.", "Energies are electronic ones, extrapolated to no smearing, with no zero-point, thermal or entropy terms and no spin–orbit coupling. They hold for this slab and coverage, and the slab's size wasn't varied for this case.", "These are differences between minima. No barrier was calculated, nor any decomposition of the ligands, and each gas is the one written molecule, though some would condense or form larger ones."], "doubts": ["An amorphous surface has many unlike sites, and this is one site of one small model."], "values": [{"quantity": "energy to take up the last ligand", "definition": "[the surface with 1 NH₃ on its Al atom] + NH₃ → [the surface with 2 NH₃ on its Al atom]", "eV": {"r²SCAN+rVV10": -0.79, "HSE06-D3(BJ)": -0.77, "rev-vdW-DF2": -0.62, "RPBE": 0.06, "ωB97M-V": -0.73}, "agreement": "The 4 methods with dispersion agree on the sign, and span 0.17 eV, or 22% of r²SCAN+rVV10's value. RPBE, without dispersion, has the opposite sign to r²SCAN+rVV10."}, {"quantity": "energy for the atom to leave with its ligands", "definition": "[the surface with 2 NH₃ on its Al atom] → [the surface without its Al atom and 3 F] + AlF₃(NH₃)₂", "eV": {"r²SCAN+rVV10": 4.87, "HSE06-D3(BJ)": 4.6, "rev-vdW-DF2": 3.94, "RPBE": 1.56, "ωB97M-V": 4.69}, "agreement": "The 4 methods with dispersion agree on the sign, and span 0.93 eV, or 19% of r²SCAN+rVV10's value. RPBE, without dispersion, has the same sign as r²SCAN+rVV10."}, {"quantity": "energy for the atom to leave as its plain halide", "definition": "[the starting surface] → [the surface without its Al atom and 3 F] + AlF₃", "eV": {"r²SCAN+rVV10": 5.57, "HSE06-D3(BJ)": 5.24, "rev-vdW-DF2": 4.59, "RPBE": 2.79, "ωB97M-V": 5.41}, "agreement": "The 4 methods with dispersion agree on the sign, and span 0.98 eV, or 18% of r²SCAN+rVV10's value. RPBE, without dispersion, has the same sign as r²SCAN+rVV10."}, {"quantity": "energy of the whole removal from this site", "definition": "[the starting surface] + 2 NH₃ → [the surface without its Al atom and 3 F] + AlF₃(NH₃)₂", "eV": {"r²SCAN+rVV10": 2.72, "HSE06-D3(BJ)": 2.52, "rev-vdW-DF2": 2.04, "RPBE": 0.68, "ωB97M-V": 2.7}, "agreement": "The 4 methods with dispersion agree on the sign, and span 0.68 eV, or 25% of r²SCAN+rVV10's value. RPBE, without dispersion, has the same sign as r²SCAN+rVV10."}, {"quantity": "energy of the vacancy's healing", "definition": "[the surface without its Al atom and 3 F] → [the surface without its Al atom and 3 F, with its other metal atoms free to change sites]", "eV": {"HSE06-D3(BJ)": -0.72, "rev-vdW-DF2": -0.57, "RPBE": -0.14, "ωB97M-V": -0.73}}], "notes": ["In the search for the surface with 1 NH₃ on its Al atom, the learned potential met a form 0.44 eV below the given one, in which a ligand was no longer bonded to the reacting atom, and which DFT didn't calculate. That form was passed over, so the state may be metastable.", "With 1 NH₃, 1 of the surface's own O has changed site. That state's energy includes this, on which the methods can differ much.", "In the search for the surface with 2 NH₃ on its Al atom, the learned potential met a form 0.27 eV below the given one, in which a ligand was no longer bonded to the reacting atom, and which DFT didn't calculate. That form was passed over, so the state may be metastable.", "With 2 NH₃, 1 of the surface's own O has changed site. That state's energy includes this, on which the methods can differ much.", "Around the vacancy, 1 of the surface's own O has changed site. That state's energy includes this, on which the methods can differ much.", "The energies of leaving and removal are to the vacancy at the atom's own site. Adding the energy of healing gives them once its neighbours have moved."], "states": {"about": "All of these are r²SCAN+rVV10's, unless a key names another method. An atom's number is its place in the cell, and a bonded neighbour is any atom within about 1.3 times the sum of the covalent radii. A slab's gap and edges are those of the whole thin slab at its k-points, surface states and underside included, so they aren't the material's own. Where a molecule has no bound empty level, its LUMO is a state of its box. The dipole is the whole cell's, and is positive where its positive end is on top. Numbers differ from state to state. Positions are those of the reacting atom, its ligands and their bonded neighbours, or of the atoms around a vacancy, with the vacuum along +z.", "each": [{"state": "the starting surface", "formula": "Al₃₆O₃₆F₃₆", "other_starts_relaxed_by_dft_lie_higher_by_eV": [0.05, 0.17, 0.21], "bonded_neighbours_Å": {"Al1": "F51 1.67, F59 1.93, F38 1.97, F57 2.10, O92 1.83, O83 1.92"}, "bonds_that_tie_it_to_the_surface_Å": {"Al1": [1.83, 1.92, 1.93, 1.97, 2.1]}, "bader_charges_e": {"Al1": 2.63}, "gap_eV": {"r²SCAN+rVV10": 4.72, "HSE06-D3(BJ)": 5.81}, "band_edges_from_the_vacuum_eV": {"r²SCAN+rVV10": {"highest_filled": -8.17, "lowest_empty": -3.46}, "HSE06-D3(BJ)": {"highest_filled": -9.03, "lowest_empty": -3.23}}, "dipole_e_Å": -0.18, "positions_Å": "Al1 8.30 4.44 13.32; F38 10.25 4.76 13.24; F51 8.59 3.05 14.20; F57 8.59 6.01 14.68; F59 6.50 4.71 13.95; O83 7.48 3.70 11.75; O92 8.21 5.95 12.31"}, {"state": "the surface with 1 NH₃ on its Al atom", "formula": "Al₃₆NH₃O₃₆F₃₆", "other_starts_relaxed_by_dft_lie_higher_by_eV": [0.11, 0.11, 0.24, 0.25], "bonded_neighbours_Å": {"Al1": "O92 1.77, O83 1.90, F59 1.90, F38 1.96, F57 2.06, N109 1.94"}, "bonds_that_tie_it_to_the_surface_Å": {"Al1": [1.77, 1.9, 1.9, 1.96, 2.06]}, "ligands'_bonds_to_metal_atoms_Å": ["NH₃: N109–Al1 1.94"], "rise_from_its_starting_place_Å": 0.0, "bader_charges_e": {"Al1": 2.61, "N109": -1.33, "sum over the ligands": 0.05}, "gap_eV": {"r²SCAN+rVV10": 4.6, "HSE06-D3(BJ)": 5.69}, "dipole_e_Å": 0.08}, {"state": "the surface with 2 NH₃ on its Al atom", "formula": "Al₃₆N₂H₆O₃₆F₃₆", "other_starts_relaxed_by_dft_lie_higher_by_eV": [0.61, 0.66, 0.78, 1.1], "bonded_neighbours_Å": {"Al1": "O92 1.79, O83 1.86, F59 1.84, N113 1.93, N109 2.03"}, "bonds_that_tie_it_to_the_surface_Å": {"Al1": [1.79, 1.84, 1.86]}, "ligands'_bonds_to_metal_atoms_Å": ["NH₃: N109–Al1 2.03", "NH₃: N113–Al1 1.93"], "rise_from_its_starting_place_Å": 0.03, "bader_charges_e": {"Al1": 2.58, "N109": -1.26, "N113": -1.42, "sum over the ligands": 0.04}, "gap_eV": {"r²SCAN+rVV10": 4.8, "HSE06-D3(BJ)": 5.9}, "band_edges_from_the_vacuum_eV": {"r²SCAN+rVV10": {"highest_filled": -7.92, "lowest_empty": -3.13}, "HSE06-D3(BJ)": {"highest_filled": -8.78, "lowest_empty": -2.88}}, "dipole_e_Å": 0.03, "positions_Å": "Al1 8.05 4.33 13.35; F59 6.30 4.55 13.88; O83 7.37 3.67 11.74; O92 8.27 5.88 12.49; N109 8.32 4.54 15.35; H110 8.12 3.66 15.82; H111 7.74 5.26 15.77; H112 9.27 4.84 15.55; N113 9.40 2.96 13.53; H114 9.62 2.41 12.68; H115 9.13 2.33 14.28; H116 10.24 3.45 13.83"}, {"state": "NH₃", "formula": "NH₃", "bader_charges_e": {"N1": -1.05}}, {"state": "the surface without its Al atom and 3 F", "formula": "Al₃₅O₃₆F₃₃", "other_starts_relaxed_by_dft_lie_higher_by_eV": [0.07, 0.2, 0.29, 0.48], "bonded_neighbours_Å": {"F53": "Al2 1.87, Al7 2.02, Al22 2.11", "F55": "Al20 1.65", "O79": "Al6 1.68, Al22 1.73", "F37": "Al30 1.81, Al2 2.04", "Al22": "O79 1.73, O78 1.76, O81 1.82, O70 1.88, F53 2.11", "Al2": "O77 1.79, O100 1.83, O98 1.85, F53 1.87, F37 2.04", "Al30": "O94 1.76, O83 1.76, F37 1.81, F41 1.97, F54 2.11", "Al7": "O77 1.74, O97 1.76, O70 1.77, O83 1.82, F53 2.02"}, "gap_eV": {"r²SCAN+rVV10": 4.29, "HSE06-D3(BJ)": 5.41}, "dipole_e_Å": -0.19, "positions_Å": "Al2 20.20 7.27 13.61; Al7 21.09 7.03 10.95; Al22 18.78 5.18 10.91; Al30 23.31 5.81 12.74; F37 21.96 6.26 13.87; F53 20.14 5.91 12.34; F55 18.23 4.63 14.16; O79 19.24 3.65 11.57"}, {"state": "AlF₃(NH₃)₂", "formula": "AlN₂H₆F₃", "bonded_neighbours_Å": {"Al1": "F4 1.69, F2 1.69, F3 1.69, N9 2.06, N5 2.07"}, "bader_charges_e": {"Al1": 2.6, "F2": -0.9, "F3": -0.9, "F4": -0.9, "N5": -1.18, "N9": -1.17}, "homo_lumo_gap_eV": {"r²SCAN+rVV10": 7.14, "HSE06-D3(BJ)": 7.84}, "positions_Å": "Al1 8.94 8.30 7.94; F2 8.36 9.24 9.22; F3 10.03 8.97 6.83; F4 8.43 6.70 7.76; N5 10.52 7.68 9.11; H6 11.39 7.74 8.61; H7 10.39 6.71 9.40; H8 10.59 8.25 9.95; N9 7.37 8.93 6.76; H10 6.57 9.18 7.33; H11 7.08 8.20 6.12; H12 7.63 9.75 6.21"}, {"state": "AlF₃", "formula": "AlF₃", "bonded_neighbours_Å": {"Al1": "F4 1.63, F3 1.63, F2 1.63"}, "bader_charges_e": {"Al1": 2.6, "F4": -0.87}}, {"state": "the surface without its Al atom and 3 F, with its other metal atoms free to change sites", "formula": "Al₃₅O₃₆F₃₃", "other_starts_relaxed_by_dft_lie_higher_by_eV": [0.17, 0.2, 0.35, 0.63, 0.95, 1.04], "bonded_neighbours_Å": {"Al34": "F50 1.65, O79 1.75, O88 1.78, O98 1.83", "F50": "Al34 1.65", "O88": "Al34 1.78, Al7 1.92, Al2 2.00, Al22 2.03", "O79": "Al34 1.75, Al6 1.76, Al22 1.91", "Al2": "O77 1.76, O98 1.86, O88 2.00, F54 1.80, F37 1.88", "F37": "Al30 1.85, Al2 1.88", "Al20": "F40 1.66, O81 1.78, O86 1.79, O98 1.84", "Al30": "O83 1.74, O94 1.74, F37 1.85, F41 1.93, F55 2.10"}, "gap_eV": {"r²SCAN+rVV10": 4.68, "HSE06-D3(BJ)": 5.76}, "dipole_e_Å": -0.18}]}, "run_times": ["r²SCAN+rVV10 relaxation in our DFT code, with the learned potential PET-MAD choosing the steps, 26 runs (104 to 116 atoms): 40 to 246 s each on 16 vCPUs (AMD EPYC, AMD EPYC 9755, Intel Xeon, Intel Xeon 6975P-C).", "r²SCAN+rVV10 single point in our DFT code, with a search for lower electronic states, 26 runs (104 to 116 atoms): 45 to 262 s each on 16 vCPUs (AMD EPYC, AMD EPYC 9755, Intel Xeon).", "search for low forms with the learned potential PET-MAD and D3(BJ), 12 runs (104 to 116 atoms): 757 to 4,035 s each on 16 vCPUs (AMD EPYC, Intel Xeon).", "search for low forms with the learned potential PET-MAD and D3(BJ) (108 atoms): 3,454 s on 32 vCPUs (AMD EPYC).", "rev-vdW-DF2 single point in our DFT code, with a search for lower electronic states, 5 runs (104 to 116 atoms): 74 to 86 s each on 16 vCPUs (AMD EPYC 9755).", "RPBE single point in our DFT code, with a search for lower electronic states, 5 runs (104 to 116 atoms): 40 to 63 s each on 16 vCPUs (AMD EPYC 9755).", "HSE06-D3(BJ) single point in our DFT code, with a search for lower electronic states, 5 runs (104 to 116 atoms): 12 to 19 s each on one H100.", "ωB97M-V single point in our DFT code, with a search for lower electronic states, 5 runs (104 to 116 atoms): 28 to 36 s each on one H100.", "search for a molecule's low forms with the learned potential OrbMol-v2, 3 runs (4 to 12 atoms): 17 to 33 s each on 8 vCPUs (AMD EPYC).", "r²SCAN+rVV10 relaxation of a molecule in our DFT code, with the learned potential OrbMol-v2 choosing the steps, 3 runs (4 to 12 atoms): 13 to 33 s each on 16 vCPUs (AMD EPYC).", "r²SCAN+rVV10 single point of a molecule in our DFT code, with a search for lower electronic states, 3 runs (4 to 12 atoms): 29 to 55 s each on 8 vCPUs (AMD EPYC).", "rev-vdW-DF2 single point of a molecule in our DFT code, with a search for lower electronic states, 3 runs (4 to 12 atoms): 18 to 42 s each on 8 vCPUs (AMD EPYC).", "RPBE single point of a molecule in our DFT code, with a search for lower electronic states, 3 runs (4 to 12 atoms): 10 to 26 s each on 8 vCPUs (AMD EPYC).", "HSE06-D3(BJ) single point of a molecule in our DFT code, with a search for lower electronic states, 2 runs (4 atoms): 20 to 23 s each on 8 vCPUs (AMD EPYC).", "ωB97M-V single point of a molecule in our DFT code, with a search for lower electronic states, 2 runs (4 atoms): 63 to 68 s each on 8 vCPUs (AMD EPYC).", "HSE06-D3(BJ) single point of a molecule in our DFT code, with a search for lower electronic states (12 atoms): 14 s on one H100.", "ωB97M-V single point of a molecule in our DFT code, with a search for lower electronic states (12 atoms): 18 s on one H200."]}